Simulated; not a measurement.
{"material": "amorphous SiO₂/largely crystalline HfO₂ with an oxide layer of 75% Zr and 25% Ce", "family": "dipole layers between amorphous silica and largely crystalline hafnia", "design": {"dopant": "Ce", "codopant": "Zr", "share": 75}, "added_cations_1e14_per_cm2": {"Ce": 1.81, "Zr": 5.44}, "method": "Learned potentials made this structure. NEP89 quenched the two films, and PET-MAD relaxed them, and then, with every mass set to 25 u, melted the middle of the stack at 5000 K, held it at 3200 K for 4.5 ps, cooled it to 1400 K in 9 ps and then to 100 K, and relaxed it. r²SCAN at 500 eV (PAW, Γ point, dipole correction) then relaxed it for up to 12 steps, towards 0.12 eV/Å. Atoms tagged 0 stayed where the potentials put them, and those tagged 2 moved as one body. The undoped stacks' and crystalline oxides' values were calculated beforehand in the DFT code, with the same PAW files. A threshold shift is the vacuum step of a blank, which is the same stack with a layer of HfO₂, less this stack's.", "check_against_measurements": "This method missed its check: for six elements, differences between mean shifts were 0.32 V off, where 0.25 was allowed and predicting no change gives 0.44. That supports a large change's direction, and not its size. The other quantities are unchecked. No measured shift was compared for Ce. No measured shift was compared for Zr.", "limits": "There is no silicon channel, gate metal or fixed charge, and the layer was put at the interface by hand. The potentials have no explicit long-range electrostatics. PET-MAD's energies favour large dipoles more than r²SCAN's do, so it probably exaggerates differences between layers. The slab's free faces can set its gap. The melt's height is fixed by an assumed volume for each oxide, which the added thickness mostly repeats.", "note": "This is one small glass. Its step scatters from glass to glass by 0.6 to 1.2 V, depending on the layer, so only the mean of many is a prediction. A state's shares are as the DFT code divides it among the atoms, and another division would give other shares.", "zero_of_the_shifts": "The blank only adds HfO₂ to HfO₂, which should shift nothing, yet its vacuum step lies 0.26 ± 0.05 V from that of the stack with no layer, for an unknown cause. So the zero of these shifts is unsure by about that much, and those from the blank were mostly more negative than the measured ones.", "threshold_shift_of_all_cells_V": {"mean": -0.289, "standard_error": 0.06, "cells": 124, "mean_from_the_stack_with_no_layer": -0.02}, "r2SCAN": {"vacuum_step_hafnia_less_silica_eV": -1.136, "slab_gap_eV": 1.69, "highest_filled_state_shares": {"O": 0.96, "Si": 0.0, "Hf": 0.04, "Ce": 0.0, "Zr": 0.0}, "lowest_empty_state_shares": {"O": 0.04, "Si": 0.0, "Hf": 0.0, "Ce": 0.96, "Zr": 0.0}, "threshold_shift_V": -0.56, "largest_force_left_eV_per_angstrom": 0.297, "dopants": {"Ce": {"effective_coordination_number": 4.13, "oxygen_bond_angstrom": 2.174, "share_of_its_oxygens_on_Si": 0.22, "share_of_its_oxygens_on_Hf": 0.89}, "Zr": {"effective_coordination_number": 5.84, "oxygen_bond_angstrom": 2.102, "share_of_its_oxygens_on_Si": 0.24, "share_of_its_oxygens_on_Hf": 0.76}}, "Si_O_Si_bridges": 45, "oxygens_on_one_Si": 7, "O_O_bonds": 0}, "structure_from_the_learned_potentials": {"cell_angstrom": [10.5, 10.5, 29.0], "elements": "O O O O O Si Si O O O O O O O Si O O Si O O O Si Si Si Si O O Si O O O Si O Si O O O O O O O Si O O O Si O Si O O Si Si O O Si O Si O O Si Si O O O Si O Si O O Si O Si O O O O Hf Hf O Hf Hf O O O O O O O O Hf O O Hf Hf O Hf O Hf Hf O O O Hf O Hf Hf O Hf O Hf O O O O Hf O Hf Hf O Hf O Hf O Hf O O O O O O O O O O O O O O O Hf Hf Hf O O Ce O O Zr O Zr O O Zr Ce O Zr O O O O O O O O Zr O Zr O", "tags": "000100001100000111100001011101001111100100100110101111101101001110011110211212212211111222212122211111211222112122121222111211122212112221212112111111111111111111111111", "positions_angstrom": [[8.595, 2.858, 5.078], [7.49, 2.323, 7.388], [4.572, 2.184, 7.672], [5.042, 4.318, 11.748], [8.938, 7.068, 8.329], [7.246, 3.088, 5.979], [4.482, 1.883, 6.083], [7.182, 4.684, 6.262], [7.633, 3.624, 11.786], [4.78, 0.211, 9.346], [0.291, 10.341, 7.742], [3.583, 8.041, 5.626], [9.866, 8.601, 6.036], [5.073, 6.066, 6.19], [10.054, 2.414, 5.68], [10.114, 4.37, 11.667], [2.33, 4.785, 11.961], [4.837, 1.832, 9.233], [3.585, 2.447, 10.051], [5.875, 2.416, 5.399], [7.478, 7.368, 6.228], [3.532, 6.531, 6.23], [8.811, 2.454, 8.31], [4.026, 8.334, 11.644], [6.568, 6.095, 6.765], [8.856, 3.671, 9.361], [2.241, 0.249, 9.974], [2.53, 1.567, 10.901], [2.935, 6.519, 7.751], [3.581, 5.198, 9.733], [10.207, 0.818, 5.342], [3.209, 9.513, 6.214], [1.28, 2.638, 10.956], [9.561, 10.058, 11.836], [10.276, 9.204, 13.033], [1.629, 2.709, 15.999], [8.935, 1.132, 9.182], [2.65, 5.409, 5.416], [6.499, 6.269, 8.386], [6.082, 2.443, 10.087], [4.184, 0.282, 5.838], [2.167, 3.931, 5.957], [1.048, 5.183, 9.659], [8.343, 9.506, 7.855], [10.048, 2.59, 7.29], [7.695, 6.806, 9.37], [5.886, 2.072, 12.846], [9.527, 10.202, 8.752], [8.203, 5.823, 10.523], [0.786, 3.398, 5.254], [3.796, 5.256, 11.339], [2.988, 10.443, 13.599], [9.901, 9.603, 10.249], [3.584, 8.432, 10.098], [1.107, 4.264, 11.013], [2.064, 4.099, 7.592], [3.411, 9.817, 9.304], [3.022, 9.226, 12.492], [1.741, 9.798, 5.618], [8.696, 4.335, 10.819], [8.673, 8.107, 7.06], [3.147, 9.31, 7.816], [6.776, 0.335, 15.976], [4.096, 6.735, 11.96], [6.967, 8.581, 11.731], [3.262, 2.797, 5.553], [2.335, 5.307, 8.662], [7.153, 8.072, 10.192], [5.437, 9.079, 11.886], [6.107, 3.081, 11.615], [7.946, 9.829, 11.98], [0.245, 10.005, 6.152], [3.875, 2.698, 23.855], [4.994, 2.693, 20.221], [4.111, 0.512, 14.694], [1.434, 2.697, 23.916], [2.942, 1.321, 16.633], [2.583, 4.446, 23.49], [9.083, 7.946, 21.901], [0.794, 9.812, 18.656], [10.495, 6.196, 22.391], [9.124, 9.701, 23.852], [2.531, 9.726, 19.698], [10.273, 6.116, 20.316], [9.102, 3.095, 17.416], [10.03, 4.126, 14.978], [6.744, 8.227, 16.133], [9.123, 2.7, 23.854], [6.682, 2.698, 23.909], [2.582, 0.946, 23.489], [6.363, 0.949, 22.091], [5.179, 6.251, 20.254], [7.829, 4.448, 23.483], [6.214, 4.546, 19.48], [1.434, 9.694, 23.914], [10.496, 2.698, 22.386], [9.086, 0.954, 21.898], [8.866, 1.308, 19.825], [4.048, 0.844, 19.668], [10.409, 8.033, 18.411], [7.759, 3.118, 19.746], [4.629, 0.334, 17.746], [2.582, 7.945, 23.492], [5.153, 9.596, 20.126], [9.426, 4.431, 19.385], [5.245, 6.198, 22.381], [6.359, 4.449, 22.092], [7.83, 7.947, 23.484], [2.475, 5.456, 16.322], [6.322, 9.648, 17.568], [3.835, 0.949, 21.904], [7.85, 5.801, 19.695], [6.683, 6.199, 23.907], [3.876, 9.701, 23.861], [3.827, 7.869, 19.744], [3.834, 7.952, 21.904], [9.015, 7.64, 19.864], [7.832, 0.949, 23.481], [1.111, 0.947, 22.1], [10.498, 9.696, 22.385], [10.09, 0.883, 18.269], [8.65, 1.183, 16.638], [10.269, 2.708, 20.31], [5.245, 2.698, 22.382], [6.58, 4.704, 17.483], [8.346, 6.39, 15.266], [9.489, 5.566, 17.417], [1.109, 4.449, 22.104], [1.436, 6.196, 23.922], [3.878, 6.198, 23.858], [7.536, 0.541, 18.421], [6.684, 9.699, 23.909], [9.911, 9.741, 20.284], [2.754, 1.92, 18.56], [9.08, 4.454, 21.899], [3.832, 4.452, 21.902], [9.124, 6.197, 23.863], [2.479, 6.428, 19.863], [1.111, 7.942, 22.103], [2.748, 7.534, 16.094], [5.244, 9.699, 22.386], [0.776, 4.408, 16.593], [9.84, 1.037, 15.015], [6.361, 7.949, 22.092], [0.169, 2.376, 13.701], [4.475, 6.686, 15.338], [1.662, 10.274, 16.863], [6.467, 6.91, 14.653], [1.583, 0.613, 14.141], [5.823, 1.742, 14.796], [3.8, 7.989, 17.738], [9.316, 9.569, 16.305], [9.032, 7.635, 16.745], [2.703, 4.391, 19.782], [0.601, 7.65, 15.858], [0.44, 9.548, 14.93], [6.266, 4.88, 14.981], [7.754, 8.273, 18.425], [4.305, 4.609, 18.369], [7.634, 2.566, 15.341], [4.501, 2.831, 15.918], [2.562, 8.996, 14.776], [3.085, 1.195, 12.357], [0.934, 4.266, 18.58], [4.689, 4.81, 16.385], [9.876, 1.126, 12.163], [8.139, 4.437, 16.043], [7.096, 7.438, 12.857]]}, "structure_after_r2SCAN": {"cell_angstrom": [10.5, 10.5, 29.0], "elements": "O O O O O Si Si O O O O O O O Si O O Si O O O Si Si Si Si O O Si O O O Si O Si O O O O O O O Si O O O Si O Si O O Si Si O O Si O Si O O Si Si O O O Si O Si O O Si O Si O O O O Hf Hf O Hf Hf O O O O O O O O Hf O O Hf Hf O Hf O Hf Hf O O O Hf O Hf Hf O Hf O Hf O O O O Hf O Hf Hf O Hf O Hf O Hf O O O O O O O O O O O O O O O Hf Hf Hf O O Ce O O Zr O Zr O O Zr Ce O Zr O O O O O O O O Zr O Zr O", "tags": "000100001100000111100001011101001111100100100110101111101101001110011110211212212211111222212122211111211222112122121222111211122212112221212112111111111111111111111111", "positions_angstrom": [[8.595, 2.858, 5.078], [7.49, 2.323, 7.388], [4.572, 2.184, 7.672], [5.033, 4.298, 11.734], [8.938, 7.068, 8.329], [7.246, 3.088, 5.979], [4.482, 1.883, 6.083], [7.182, 4.684, 6.262], [7.57, 3.574, 11.76], [4.823, 0.173, 9.33], [0.291, 10.341, 7.742], [3.583, 8.041, 5.626], [9.866, 8.601, 6.036], [5.073, 6.066, 6.19], [10.054, 2.414, 5.68], [10.081, 4.299, 11.629], [2.285, 4.6, 11.902], [4.814, 1.795, 9.229], [3.612, 2.29, 10.209], [5.875, 2.416, 5.399], [7.478, 7.368, 6.228], [3.532, 6.531, 6.23], [8.811, 2.454, 8.31], [3.964, 8.222, 11.573], [6.568, 6.095, 6.765], [8.823, 3.682, 9.342], [2.249, 0.14, 9.908], [2.349, 1.478, 10.827], [2.935, 6.519, 7.751], [3.576, 5.121, 9.712], [10.207, 0.818, 5.342], [3.209, 9.513, 6.214], [1.17, 2.602, 10.603], [9.48, 9.934, 11.762], [10.27, 9.052, 12.866], [1.211, 2.576, 15.786], [8.955, 1.135, 9.19], [2.65, 5.409, 5.416], [6.499, 6.269, 8.386], [6.073, 2.509, 9.956], [4.184, 0.282, 5.838], [2.167, 3.931, 5.957], [1.038, 5.236, 9.646], [8.343, 9.506, 7.855], [10.048, 2.59, 7.29], [7.692, 6.798, 9.365], [5.665, 1.887, 12.568], [9.527, 10.202, 8.752], [8.195, 5.814, 10.523], [0.786, 3.398, 5.254], [3.737, 5.146, 11.319], [2.653, 10.106, 13.486], [9.84, 9.51, 10.198], [3.724, 8.324, 9.988], [1.038, 4.194, 10.909], [2.064, 4.099, 7.592], [3.474, 9.756, 9.29], [2.807, 9.112, 12.206], [1.741, 9.798, 5.618], [8.648, 4.309, 10.815], [8.673, 8.107, 7.06], [3.147, 9.31, 7.816], [6.302, -0.046, 15.677], [3.999, 6.633, 11.97], [6.878, 8.466, 11.714], [3.262, 2.797, 5.553], [2.335, 5.307, 8.662], [7.089, 8.061, 10.153], [5.346, 8.962, 11.957], [6.05, 3.027, 11.519], [7.882, 9.687, 12.016], [0.245, 10.005, 6.152], [3.186, 2.287, 23.513], [4.366, 2.295, 19.904], [3.986, -0.011, 14.326], [0.744, 2.286, 23.574], [2.424, 0.974, 16.375], [1.894, 4.036, 23.148], [8.394, 7.535, 21.559], [0.218, 9.348, 18.403], [9.805, 5.785, 22.049], [8.434, 9.291, 23.509], [1.981, 9.277, 19.405], [9.671, 5.699, 19.966], [8.446, 2.653, 17.242], [9.605, 3.789, 14.784], [6.32, 7.83, 15.707], [8.434, 2.29, 23.512], [5.992, 2.288, 23.566], [1.893, 0.535, 23.147], [5.674, 0.538, 21.748], [4.394, 5.774, 19.911], [7.14, 4.037, 23.14], [5.612, 4.069, 19.165], [0.744, 9.284, 23.572], [9.807, 2.287, 22.043], [8.396, 0.544, 21.556], [8.26, 0.861, 19.463], [3.444, 0.507, 19.343], [9.73, 7.639, 18.086], [7.101, 2.684, 19.447], [4.087, 0.104, 17.419], [1.893, 7.534, 23.149], [4.568, 9.271, 19.842], [8.799, 3.979, 19.055], [4.555, 5.788, 22.039], [5.669, 4.038, 21.749], [7.14, 7.537, 23.141], [2.106, 5.192, 16.125], [5.699, 9.198, 17.171], [3.146, 0.538, 21.562], [7.206, 5.377, 19.385], [5.993, 5.788, 23.565], [3.186, 9.29, 23.519], [3.334, 7.609, 19.384], [3.145, 7.542, 21.562], [8.359, 7.189, 19.523], [7.143, 0.538, 23.139], [0.422, 0.537, 21.758], [9.809, 9.285, 22.042], [9.559, 0.412, 17.941], [8.153, 0.737, 16.326], [9.627, 2.296, 19.963], [4.556, 2.287, 22.04], [6.02, 4.291, 17.168], [7.829, 5.917, 14.973], [8.937, 5.172, 17.133], [0.42, 4.038, 21.762], [0.746, 5.785, 23.58], [3.189, 5.788, 23.516], [6.976, 0.045, 18.109], [5.994, 9.288, 23.567], [9.289, 9.323, 19.965], [2.052, 1.439, 18.268], [8.391, 4.044, 21.557], [3.142, 4.042, 21.559], [8.434, 5.787, 23.52], [1.891, 6.341, 18.924], [0.422, 7.532, 21.76], [2.42, 7.26, 15.912], [4.555, 9.288, 22.043], [0.314, 4.326, 16.333], [9.589, 0.697, 14.89], [5.671, 7.539, 21.75], [0.076, 2.102, 13.707], [4.063, 6.319, 15.09], [1.279, 9.666, 16.68], [6.011, 6.472, 14.27], [1.474, 0.337, 14.426], [5.414, 1.413, 14.488], [3.774, 7.858, 17.393], [8.823, 9.135, 15.916], [8.4, 7.259, 16.416], [2.143, 4.319, 19.392], [0.248, 7.224, 15.633], [0.118, 9.177, 14.843], [5.765, 4.404, 14.652], [7.108, 7.815, 18.056], [3.739, 4.055, 18.025], [7.267, 2.135, 15.018], [3.961, 2.398, 15.574], [2.24, 8.58, 14.467], [2.406, 1.088, 12.395], [0.385, 3.886, 18.273], [4.196, 4.386, 16.048], [9.804, 1.0, 12.059], [7.632, 3.986, 15.783], [6.986, 7.199, 12.693]]}, "run_times": ["melt and quench of 2 cells with the learned potential PET-MAD, 64 runs (168 atoms): 2,177 to 7,781 s each on 4 vCPUs (AMD EPYC, Intel Xeon).", "r²SCAN relaxation, 128 runs (168 atoms): 385 to 3,536 s each on 16 vCPUs (AMD EPYC, Intel Xeon).", "HSE06 single point, 4 runs (168 atoms): 550 to 2,776 s each on 16 vCPUs (AMD EPYC, Intel Xeon)."]}